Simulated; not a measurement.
{"formula": "La3YO6", "space_group": "Ia-3", "property": "band gap", "method": {"name": "HSE06, without phonons or spin–orbit coupling, but for the values that name the coupling", "program": "dft"}, "values": {"band_gap_eV": 4.52, "gap_type": "indirect", "valence_top_at": "H", "conduction_bottom_at": "Γ", "least_direct_gap_eV": 4.77, "least_direct_gap_at": "Γ", "band_gap_with_spin_orbit_eV": 4.51}, "structure": {"cell": {"a": 11.192}, "sites": [["La", "24d", 0.2815, 0, 0.25], ["Y", "8a", 0, 0, 0], ["O", "48e", 0.0954, 0.1343, 0.6266]], "relaxed_in": "r²SCAN", "starting_structure": "an ordered model of a disordered alloy, made by putting other elements into a structure from the Materials Project or the Crystallography Open Database and relaxing it with the learned potential PET-OMat"}, "ground_state": {"method": "r²SCAN", "program": "dft", "energy_above_hull_meV_per_atom": 23, "band_gap_eV": 3.48, "magnetic_order": "none"}, "notes_on_the_results": {"notes": ["The gap with spin–orbit coupling is HSE06's, less the 0.01 eV that the coupling takes from the gap in r²SCAN on this structure.", "The remaining notes are on the crystal's structure and ground state.", "Another structure of this formula, one built by analogy in space group R-3, lies 20 meV per atom below the crystal."], "on_the_method": {"known_error": "In our tests on crystals other than halides to which it gave 4 to 6 eV, HSE06 missed 14 measured band gaps by 0.4 eV on average, nearly always too narrow, and 28 edges of absorption by as much, either way."}}, "run_times": {"this_property": ["HSE06 single point with band energies (40 atoms, 2×2×2 k-mesh, bands at 1 k-point): 31 s on 16 vCPUs (AMD EPYC).", "r²SCAN+SOC single point with band energies (40 atoms, 3×3×3 k-mesh, with a search for the band edges over many further k-points): 37 s on 16 vCPUs (AMD EPYC).", "Together these used 18 vCPU-minutes.", "Of these, the runs added for a study of the band edges with spin–orbit coupling (methods run: r²SCAN+SOC) used 9.9 vCPU-minutes.", "A calculation may also rest on runs that weren't added for it."]}}